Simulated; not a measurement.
{"formula": "Zr2Ir2Sn", "space_group": "P4/mbm", "property": "Bader charges", "method": {"name": "r²SCAN, with Bader's analysis of the density", "program": "our DFT code", "known_error": "In our tests on over 100 crystals, our DFT code's and VASP's mean charges of an element differed by 0.01 e in the median, and by about 0.3 e at most, in perchlorates, where our DFT code's match a calculation with all the electrons."}, "notes": ["A Bader charge is not an oxidation state: in a salt it's usually smaller, and in an alloy it also counts how the atoms share the space.", "Our own script averages the atoms' charges, and gives any maximum of the density on a bond between two like atoms of a non-metal or metalloid to those atoms.", "Electrons between the atoms, as in an electride, count as an atom's unless the density has a maximum there.", "The values leave out spin–orbit coupling."], "values": {"mean_charges_e": {"Zr": 1.73, "Ir": -1.66, "Sn": -0.12}, "mean_basin_volumes_Å3": {"Zr": 12.9, "Ir": 23.0, "Sn": 23.1}}, "structure": {"cell": {"a": 7.717, "c": 3.19}, "sites": [["Zr", "4g", 0.1637, 0.6637, 0], ["Ir", "4h", 0.3689, 0.8689, 0.5], ["Sn", "2b", 0, 0, 0.5]], "relaxed_in": "r²SCAN", "starting_structure": "a calculated one from the Alexandria database"}, "ground_state": {"method": "r²SCAN", "program": "our DFT code", "energy_above_hull_meV_per_atom": 62, "magnetic_order": "none"}, "run_times": {"this_property": ["Our DFT code, r²SCAN single point with Bader charges (10 atoms, 450 k-points): 32 s on 4 vCPUs (AMD EPYC)."]}}